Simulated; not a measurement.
{"formula": "C7H2AgI3O2", "space_group": "P2_1/c", "property": "orbital make-up of the electronic states", "method": {"name": "r²SCAN+rVV10, with Löwdin's projections of the states", "program": "our DFT code", "known_error": "In our tests on 61 crystals, our DFT code and VASP agreed within 0.05 eV on a centre and 1 point on a share nine times in ten, but another choice of orbitals often changes a share by 10 to 60% of itself, and typically moves a centre by 0.1 eV, or by 0.3 for an early metal's d and 0.7 for a metal's p."}, "notes": ["Our DFT code projects the states on free atoms' orbitals, made orthogonal by Löwdin's method, and our own script averages over energy, so counts and shares are approximate.", "A shell's centre is the mean energy of the middle 80% of its filled states, over all its element's atoms, and its marks are the means around their 10% and 90% points. Its count includes its share of the bonds, so a formally empty shell has one too.", "Energies are from the valence-band top, and states are counted down to −12 eV. A shell may have gaps between its marks, so its centre is a mean and needn't be a level. Weight in a distant band can pull a mark far out, and the centre too.", "The shares of the highest filled and the lowest empty state are means over any states that are degenerate with them. Those within 0.3 eV can differ, since a flatter band nearby can outweigh that state.", "The rest of the states lies in shells that aren't named, such as most elements' outer s, or in no orbital, as between the atoms. Most metals' empty p shells aren't projected on, so their neighbours' counts and shares take in part of that weight.", "These states are calculated without spin–orbit coupling, which would split I 5p.", "The remaining notes are on the crystal's structure and ground state.", "r²SCAN+rVV10 puts Cu's and Ag's filled d levels too high, so such a compound's gap is typically 1 to 2 eV too narrow, and can close."], "caution": "Some of these results are doubtful; see the notes after them.", "structure": {"cell": {"a": 12.939, "b": 5.714, "c": 16.325, "beta": 120.77}, "sites": [["Ag", "4e", 0.0194, 0.1984, 0.0559], ["H", "4e", 0.2816, 0.104, 0.6818], ["H", "4e", 0.411, 0.2076, 0.4736], ["C", "4e", 0.1385, 0.7409, 0.1646], ["C", "4e", 0.2131, 0.6345, 0.3386], ["C", "4e", 0.2132, 0.5985, 0.2537], ["C", "4e", 0.2823, 0.0124, 0.9162], ["C", "4e", 0.2847, 0.077, 0.7487], ["C", "4e", 0.3571, 0.1816, 0.9124], ["C", "4e", 0.358, 0.2113, 0.8285], ["O", "4e", 0.0752, 0.6261, 0.0887], ["O", "4e", 0.1463, 0.5408, 0.672], ["I", "4e", 0.1061, 0.6022, 0.8474], ["I", "4e", 0.2729, 0.0112, 0.0408], ["I", "4e", 0.464, 0.0189, 0.3227]], "relaxed_in": "r²SCAN+rVV10", "starting_structure": "a measured one from the Crystallography Open Database"}, "values": {"filled_shells": {"Ag 4d": {"electrons_per_atom": 9.9, "centre_eV": -2.08, "lower_mark_eV": -3.4, "upper_mark_eV": -0.7}, "H 1s": {"electrons_per_atom": 0.7, "centre_eV": -6.44, "lower_mark_eV": -10.3, "upper_mark_eV": -4.0}, "C 2p": {"electrons_per_atom": 2.5, "centre_eV": -5.4, "lower_mark_eV": -9.7, "upper_mark_eV": -1.7}, "O 2p": {"electrons_per_atom": 4.7, "centre_eV": -4.17, "lower_mark_eV": -7.8, "upper_mark_eV": -1.0}, "I 5p": {"electrons_per_atom": 4.9, "centre_eV": -2.19, "lower_mark_eV": -5.0, "upper_mark_eV": -0.6}}, "shares_within_0.3_eV_of_the_valence_band_top_percent": {"Ag 4d": 35, "I 5p": 31, "O 2p": 19, "C 2p": 12, "the rest": 2}, "shares_within_0.3_eV_of_the_conduction_band_bottom_percent": {"I 5p": 39, "C 2p": 24, "H 1s": 4, "O 2p": 2, "Ag 4d": 1, "the rest": 30}, "shares_of_the_highest_filled_state_percent": {"Ag 4d": 48, "O 2p": 35, "C 2p": 8, "I 5p": 7, "the rest": 2}, "shares_of_the_lowest_empty_state_percent": {"I 5p": 39, "C 2p": 22, "H 1s": 5, "O 2p": 1, "Ag 4d": 1, "the rest": 32}}, "ground_state": {"method": "r²SCAN+rVV10", "program": "our DFT code", "energy_above_hull_meV_per_atom": 350, "magnetic_order": "none"}, "notes_on_the_results": {"notes": ["What a shell has below the lowest energy that is counted, as in the 2s bands of N, O and F, is left out, so its count can be short. That limit may run through a band here, so the marks and centres of H 1s may depend on it."]}, "run_times": {"this_property": ["Our DFT code, r²SCAN+rVV10 single point with density of states (60 atoms, 45 k-points, 200-point k-mesh for the density of states): 3.4 min on 16 vCPUs (AMD EPYC)."]}}